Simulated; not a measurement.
{"material": "amorphous Zn₆₃In₃₇ oxide", "nominal_atomic_percent": {"In": 16.93, "O": 54.23, "Zn": 28.83}, "how_its_cells_were_made": "The learned potential PET-MAD-S 1.6 cooled 6 melts of about 99 atoms (starting temperature 2900 to 3300 K) at 65 to 73 K/ps, with its pressure corrected to DFT's, to 45% of their starting temperature, and then to 300 K in a few ps. VASP, in r²SCAN+rVV10 without spin, then relaxed each glass's atoms and volume at 0 K. Springs kept the hot anions from pairing. So fast a quench leaves more disorder than a real glass has, and the composition may really crystallise or unmix.", "cell": "Number 2 of 6. One cell's values scatter about the glass's.", "atoms_in_the_cell": {"In": 18, "O": 56, "Zn": 29}, "structure": {"method": "A learned potential's quench, last relaxed in r²SCAN+rVV10 by our DFT code.", "cubic_cell_side_angstrom": 10.947, "positions_angstrom": {"In": [[5.61, 3.82, 10.66], [1.76, 10.48, 3.42], [6.43, 7.87, 6.53], [4.57, 2.74, 5.78], [10.31, 3.54, 9.52], [3.78, 5.27, 7.64], [2.97, 5.16, 4.48], [4.79, 9.39, 8.82], [10.8, 5.32, 3.42], [7.74, 0.81, 8.22], [9.6, 8.78, 8.5], [5.27, 9.43, 3.29], [8.52, 10.05, 3.31], [1.73, 8.0, 9.15], [8.46, 4.5, 1.14], [9.88, 2.21, 3.52], [7.48, 9.28, 0.37], [4.22, 0.77, 1.11]], "O": [[6.12, 3.0, 4.34], [0.76, 1.33, 2.91], [0.26, 7.79, 7.58], [3.16, 8.99, 10.31], [9.44, 6.33, 2.18], [1.57, 1.3, 8.63], [10.22, 1.73, 10.72], [6.44, 9.88, 7.52], [8.15, 4.53, 6.1], [4.04, 7.84, 2.3], [2.9, 9.34, 7.73], [9.6, 10.74, 7.78], [10.65, 6.47, 5.24], [8.3, 1.19, 2.65], [7.3, 6.83, 4.88], [6.62, 5.09, 9.23], [6.79, 5.59, 1.65], [1.06, 9.07, 2.16], [4.13, 3.36, 9.14], [4.9, 8.77, 5.31], [5.4, 4.59, 6.56], [5.94, 8.26, 10.3], [4.01, 0.85, 6.52], [6.69, 10.64, 4.46], [7.44, 2.95, 0.26], [4.25, 5.59, 0.1], [1.22, 3.74, 10.7], [0.05, 3.64, 4.7], [4.6, 2.78, 1.18], [4.87, 5.3, 3.67], [6.29, 2.02, 7.36], [2.27, 1.11, 0.42], [8.98, 1.69, 5.37], [1.79, 5.81, 2.91], [2.23, 5.98, 8.78], [8.82, 2.68, 8.24], [9.23, 10.04, 1.33], [4.91, 7.26, 7.9], [4.4, 0.35, 9.72], [3.29, 3.08, 4.0], [7.77, 0.03, 10.11], [5.61, 10.23, 1.26], [1.17, 7.01, 0.17], [9.44, 5.25, 10.33], [1.79, 9.41, 5.21], [7.17, 8.61, 2.51], [8.24, 7.35, 7.58], [1.0, 1.17, 5.89], [2.59, 6.42, 6.07], [10.16, 3.66, 2.05], [0.39, 9.7, 9.79], [8.9, 7.91, 10.29], [2.8, 3.73, 6.5], [3.74, 10.94, 3.08], [0.11, 4.14, 7.6], [9.89, 9.69, 4.79]], "Zn": [[0.19, 8.33, 5.44], [8.9, 6.3, 6.0], [7.07, 3.87, 7.64], [2.37, 10.77, 9.87], [10.19, 0.26, 5.94], [4.91, 3.44, 2.88], [7.66, 6.83, 2.93], [8.42, 1.24, 0.59], [10.23, 6.81, 0.4], [7.25, 1.54, 4.38], [10.94, 9.58, 0.72], [5.46, 10.65, 5.98], [2.08, 7.47, 1.93], [2.26, 5.38, 10.69], [1.6, 2.39, 4.44], [0.71, 2.24, 1.08], [6.48, 4.97, 4.94], [4.93, 6.13, 1.91], [3.18, 8.25, 6.05], [2.56, 2.56, 9.96], [10.73, 0.6, 9.23], [8.13, 6.31, 9.3], [4.49, 8.67, 0.66], [2.25, 10.87, 6.7], [5.35, 6.54, 9.69], [4.67, 1.62, 8.36], [9.62, 3.31, 6.41], [0.82, 5.89, 7.02], [1.38, 2.67, 7.21]]}}, "density": {"method": "The volume that VASP's r²SCAN+rVV10 gave after the learned potential's quench.", "known_error": "It was 4% from the measured density (root mean square) in 45 oxide glasses and dense films.", "g_per_cm3": 6.15}, "thermal_conductivity": {"method": "Calculated by the harmonic theory of Allen and Feldman, in r²SCAN+rVV10 without spin, by our plane-wave PAW DFT code. That relaxed the cell's atoms again at its volume, to 0.003 eV/Å, and found its force constants by perturbation theory, at 500 eV and Γ. They were interpolated to 4×4×4 wavevectors, with the long-ranged forces of the Born charges. A mode's diffusivity sums its couplings to the others by the heat flux, and we gave that sum's delta function a Gaussian's standard deviation of 0.9 meV, which is four spacings of the lower half of the modes. The modes have Bose–Einstein statistics, and the structure is frozen at every temperature. Anharmonicity, the long free paths of sound waves, any electrons' heat and a film's interfaces are left out.", "known_error": "It usually reads low, and it failed its check on films. For about 55 bulk oxide glasses at room temperature, it gave a median 0.8 of the measured value, and 0.65 to 1.1 for eight in ten. About a quarter of those were measured as diffusivities, which we multiplied by our own heat capacities. For 19 oxide and nitride films the median was 0.8 too, but that range was 0.5 to 1.6, and it predicted the changes between one laboratory's films no better than assuming none. In–Zn and In–Ga–Zn oxides read 0.45 to 0.75, and no oxide of Hf or Zr could be checked. Other temperatures are nearly unchecked, and the cold values can be much lower still, as Si₃N₄'s was at 100 K.", "at_300_k_w_per_m_k": 0.77, "along_x_y_and_z_at_300_k_w_per_m_k": [0.778, 0.799, 0.733], "by_temperature_w_per_m_k": {"100 K": 0.463, "150 K": 0.591, "200 K": 0.676, "250 K": 0.732, "300 K": 0.77, "400 K": 0.814, "500 K": 0.838, "600 K": 0.851}}, "dielectric_response": {"method": "Perturbation theory in r²SCAN+rVV10 by our DFT code, on a shifted 2×2×2 mesh, with the ions' part from the harmonic modes at Γ. One soft mode can dominate that part in a cell.", "known_error": "These weren't themselves checked against measurements. In 356 oxide cells both constants were a median 2% above those of a method in VASP, whose static constant erred by about 25% against measured oxides. That one was 1.6 to 1.8 times too high for five of nine films with much La or Zr, and only 0.4 to 0.6 of the four highest measured constants, those of Nb₂O₅, SrTa₂O₆, LaLuO₃ and a bismuth borate.", "electronic_dielectric_constant": 4.49, "static_dielectric_constant": 13.1, "mean_born_charges_e": {"In": 3.15, "O": -2.11, "Zn": 2.12}}, "run_times": ["r²SCAN+rVV10 relaxation, perturbation theory with a field and Allen–Feldman sums in our DFT code (103 atoms): 468 s on 16 vCPUs (AMD EPYC)."]}